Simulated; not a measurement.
{"formula": "PdSn4Se3", "space_group": "Pm", "property": "Mössbauer parameters", "of": {"nucleus": "119Sn"}, "method": {"name": "r²SCAN+rVV10", "program": "dft", "known_error": "In our tests its isomer shifts missed 27 measured ones by 0.12 mm/s on average, and its splittings were typically a quarter off, and too large for tin(II)."}, "notes": ["The parameters are for atoms at rest. Velocities are for the γ ray of 23.87 keV. The splitting has the sign of eQVzz, for the excited level's tabulated quadrupole moment Q of −132 mb (Stone, IAEA, INDC(NDS)-0833, 2021). A site's number counts its element's sites in the structure's order.", "The isomer shift is against CaSnO₃ or SnO₂, from the density at the nucleus by a straight line that is fitted to the measured shifts of 27 sites. How well it ranks similar crystals hasn't been tested.", "Spin–orbit coupling is left out, which can move the gradients at and beside Sn. In our tests it moved some heavy elements' by next to nothing, and Bi's in Bi₂Se₃ by over half."], "structure": {"cell": {"a": 4.124, "b": 4.065, "c": 11.997, "beta": 100.05}, "sites": [["Pd", "1a", 0, 0, 0], ["Sn", "1a", 0.1126, 0, 0.224], ["Sn", "1a", 0.8605, 0, 0.7712], ["Sn", "1b", 0.242, 0.5, 0.4989], ["Sn", "1b", 0.5082, 0.5, 0.0181], ["Se", "1a", 0.7757, 0, 0.5423], ["Se", "1b", 0.3697, 0.5, 0.7349], ["Se", "1b", 0.6257, 0.5, 0.2511]], "relaxed_in": "r²SCAN+rVV10", "starting_structure": "a calculated one from the Open Quantum Materials Database"}, "values": {"sites": {"Sn1": {"isomer_shift_mm_per_s": 3.1, "quadrupole_splitting_mm_per_s": 1.87, "Vzz_1e21_V_per_m2": -22.6, "asymmetry": 0.02, "Vzz_axis": "towards a neighbouring Pd"}, "Sn2": {"isomer_shift_mm_per_s": 2.92, "quadrupole_splitting_mm_per_s": 1.61, "Vzz_1e21_V_per_m2": -19.5, "asymmetry": 0.01, "Vzz_axis": "along its bonds to Pd and Se"}, "Sn3": {"isomer_shift_mm_per_s": 3.55, "quadrupole_splitting_mm_per_s": 0.53, "Vzz_1e21_V_per_m2": -6.43, "asymmetry": 0.14, "Vzz_axis": "along c (towards a neighbouring Se)"}, "Sn4": {"isomer_shift_mm_per_s": 2.63, "quadrupole_splitting_mm_per_s": -1.23, "Vzz_1e21_V_per_m2": 14.8, "asymmetry": 0.02, "Vzz_axis": "towards a neighbouring Se"}}, "mean_isomer_shift_mm_per_s": 3.05}, "ground_state": {"method": "r²SCAN+rVV10", "program": "dft", "energy_above_hull_meV_per_atom": 116, "magnetic_order": "none"}, "notes_on_the_results": {"notes": ["By Löwdin's projections, Sn1's valence shell holds 1.76 s and 2.02 p electrons, of which the p orbital along the axis of Vzz holds 0.84 electrons, and the two across it 0.59 each on average; Sn2's valence shell holds 1.70 s and 1.95 p electrons, of which the p orbital along the axis of Vzz holds 0.77 electrons, and the two across it 0.59 each on average; Sn4's valence shell holds 1.68 s and 2.20 p electrons, of which the p orbital along the axis of Vzz holds 0.58 electrons, and the two across it 0.81 each on average. These counts move charge from anions to cations, so they compare only between sites with like neighbours, and to about 0.03 electron. In our tests such counts followed large changes of a gradient, but not always those of about 10%. In a few test crystals an s electron was worth about +3.6 mm/s of shift, and a p electron −0.4."]}, "run_times": {"this_property": ["r²SCAN+rVV10 single point with electric field gradients, 2 runs (8 atoms): 28 s (960 k-points) and 37 s (2,040 k-points) on 16 vCPUs (AMD EPYC).", "r²SCAN+rVV10 single point (8 atoms, 432 k-points): 15 s on 16 vCPUs (AMD EPYC).", "Together these used 21 vCPU-minutes."]}}